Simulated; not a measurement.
{"formula": "Mg2AsN3", "space_group": "Cmc2_1", "property": "spin–orbit splittings at the band edges", "method": {"name": "r²SCAN with spin–orbit coupling", "program": "dft", "known_error": "In our tests on 11 semiconductors with no atom heavier than tellurium, r²SCAN's split-off energies were typically 5% under the measured ones (in Carrier and Wei, arXiv:cond-mat/0403409), while its gaps are usually too narrow, and its spin splittings have had only one test against measurement (Sakano et al., arXiv:1205.3005)."}, "notes": ["The bands, and so the gap, were made self-consistent with spin–orbit coupling, with no atom moved.", "Coordinates of k are in the reciprocal axes of the conventional cell.", "The remaining notes are on the crystal's structure and ground state.", "The gap in r²SCAN is typically 20 to 30% too narrow, by our tests."], "structure": {"cell": {"a": 9.93, "b": 5.746, "c": 5.035}, "sites": [["Mg", "8b", 0.1661, 0.163, 0], ["As", "4a", 0, 0.3333, 0.5007], ["N", "4a", 0, 0.3676, 0.8676], ["N", "8b", 0.1494, 0.1884, 0.414]], "relaxed_in": "r²SCAN", "starting_structure": "a calculated one, made by putting other elements into a structure from the Materials Project or the Crystallography Open Database and relaxing it with the learned potential PET-OMat"}, "values": {"r²SCAN_gap_without_the_coupling_eV": 3.26, "r²SCAN_gap_with_the_coupling_eV": 3.26, "valence_top_at": "near k = (0, 0, 0.49)", "conduction_bottom_at": "Γ", "valence_spin_splitting_meV": 0, "conduction_spin_splitting_meV": 0, "conduction_spin_splitting_coefficient_α_eV_Å": "under 0.05"}, "ground_state": {"method": "r²SCAN", "program": "dft", "energy_above_hull_meV_per_atom": 0, "magnetic_order": "none"}, "notes_on_the_results": {"notes": ["Without the coupling, neither edge is a threefold level that lies clear of the other bands, so no split-off energy is given.", "Spins at the valence edge: the band's two branches lie within 1 meV of each other. The edge lies 0.013 Å⁻¹ from the zone-boundary point k = (0, 0, 0.5), where time reversal makes them meet, and 1.0 meV higher than the band there. That is more than the splitting, so the edge has been moved by something else, and no Rashba coefficient describes it.", "Spins at the conduction edge: the band's two branches lie within 1 meV of each other. Near Γ they have no splitting that is linear in k, or one with a coefficient under 0.05 eV Å."]}, "run_times": {"this_property": ["r²SCAN+SOC single point with band energies (12 atoms, 72 k-points, with a search for the band edges): 67 s on 16 vCPUs (AMD EPYC)."]}}